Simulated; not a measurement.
{"formula": "Ba5Gd8Co4O21", "space_group": "I4/m", "property": "refractive index and optical absorption", "method": {"name": "r²SCAN+U by independent particles, moved to HSE06's gap, without excitons, local fields, phonons or spin–orbit coupling", "program": "dft", "known_error": "We have no test on magnets, and in our tests on 54 other crystals with direct gaps over 1.2 eV, it missed the refractive index measured below the gap by 3% on average."}, "notes": ["In a magnet one shift for all transitions is crude, and those within an ion's own shell, which colour many such crystals, are missing. r²SCAN+U misplaces the f levels of Gd, so the transitions from or to them are unreliable.", "The onsets share the error of HSE06's gap. In our tests on 44 magnetic insulators of 3d metals, HSE06 missed the measured gap, mostly an edge of absorption, by 0.7 eV on average, and was usually too wide.", "The remaining notes are on the crystal's structure and ground state.", "In our tests on oxides, the gap in r²SCAN with a U missed measured ones by 0.5 eV on average, and was about as often too wide as too narrow.", "r²SCAN+U can choose the wrong magnetic order, or give one to a crystal that really has none."], "values": {"refractive_index_at_long_wavelengths": 2.04, "electronic_permittivity": 4.18, "refractive_index_at_589_nm": 2.09, "refractive_index_at_589_nm_by_polarisation": {"across c": 2.1, "along c": 2.07}, "birefringence_at_long_wavelengths": 0.029, "birefringence_at_589_nm": 0.033, "abbe_number": 34, "onset_of_direct_absorption_at_1_per_μm_eV": 3.97, "onset_above_band_gap_eV": 0.33, "onset_of_direct_absorption_at_10_per_μm_eV": 5.16, "direct_absorption_at_589_nm_per_μm": 0, "efficiency_of_an_ideal_solar_cell_0.5_μm_thick_by_direct_absorption_percent": 0.1}, "structure": {"cell": {"a": 13.887, "c": 5.772}, "sites": [["Ba", "2a", 0, 0, 0], ["Ba", "8h", 0.138, 0.4647, 0], ["Gd", "8h", 0.1663, 0.7515, 0], ["Gd", "8h", 0.3565, 0.589, 0], ["Co", "8h", 0.0412, 0.25, 0], ["O", "2b", 0, 0, 0.5], ["O", "8h", 0.036, 0.6278, 0], ["O", "16i", 0.0467, 0.8207, 0.2478], ["O", "16i", 0.1464, 0.2597, 0.2436]], "relaxed_in": "r²SCAN+U (U = 2.3 eV on Co)", "starting_structure": "a measured one from the Crystallography Open Database"}, "ground_state": {"method": "r²SCAN+U", "program": "dft", "energy_above_hull_meV_per_atom": 0, "magnetic_order": "antiferromagnetic"}, "notes_on_the_results": {"notes": ["Every transition is moved up by 1.03 eV, which makes the least direct gap 3.74 eV, as in HSE06. The band gap in HSE06 is 3.64 eV, and without phonons nothing is absorbed between the two.", "The transition across r²SCAN+U's least direct gap is forbidden or nearly so: its Kane energy 2|p|²/m is under 0.01 eV. The first transition at that point whose mean Kane energy is 1 eV or more lies 1.59 eV higher.", "Some polarisation reaches 1 per μm at 3.95 eV, and at 4.11 eV all of them do, a spread of 0.15 eV. By axis, it is first reached at 3.95 eV across c and 4.11 eV along c.", "Up to 11 eV, the mean ε₂, smoothed by 0.1 eV, has a peak of 5.7 at 9.1 eV."]}, "run_times": {"this_property": ["HSE06 single point with band energies (76 atoms, 4 k-points, bands at 1 k-point, spin-polarised): 5.0 min on 32 vCPUs (Intel Xeon).", "r²SCAN+U single point with independent-particle optics (76 atoms, 40 k-points, 20-point k-mesh for the optics, 903 bands, k·p interpolation between the k-points, spin-polarised): 10 min on 16 vCPUs (AMD EPYC).", "r²SCAN+U single point with independent-particle optics (76 atoms, 40 k-points, 1 k-point for the optics, 402 empty bands, spin-polarised): 15 min on 16 vCPUs (AMD EPYC).", "Together these used 9.3 vCPU-hours."]}}